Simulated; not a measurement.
{"formula": "HfFe3B2", "space_group": "P6/mmm", "property": "magnetic ground state among collinear orders", "method": {"name": "r²SCAN", "program": "dft", "known_error": "On metals of V to Ni other than oxides and halides in our tests, it told rightly whether a magnet has a net moment or is an antiferromagnet in 82 of 96, made strong magnets' net moments 14% too large on average, and gave moments to 13 of 22 that have no magnetic order. Its competing phases and elements may have used any of our builds. Put on one zero, their energies agreed within 0.13 meV per atom in nine of ten, but about one magnetic run in fifty ended in another state."}, "notes": ["The moments are spins alone, and a site's is that within a sphere whose radius is about 0.4 of its atom's shortest bond.", "The values with spin–orbit coupling rest on a further run, with no atom moved and the spins started along c. All the others leave it out.", "Moments that are too large can reverse the polarisation's sign, as they do in iron.", "r²SCAN puts the magnetic metals Cr, Fe and Co too low in energy beside many of their compounds, so one that has been made can seem unstable, most of all where that element is among its competing phases.", "In our tests r²SCAN made most magnetic metals' net moments too large, a few by over half. A weak moment can be several times too large, and even a large one may not be real."], "caution": "Some of these results are doubtful; see the notes after them.", "structure": {"cell": {"a": 4.747, "c": 3.239}, "sites": [["Hf", "1a", 0, 0, 0], ["Fe", "3g", 0.5, 0, 0.5], ["B", "2c", "1/3", "2/3", 0]], "relaxed_in": "r²SCAN", "starting_structure": "a calculated one, made by putting other elements into a structure from the Materials Project or the Crystallography Open Database and relaxing it with the learned potential PET-OMat"}, "values": {"magnetic_order": "ferromagnetic", "kind_of_order_is_decided_in_this_method": false, "net_moment_μB_per_formula_unit": 4.28, "magnetisation_T": 0.79, "site_moments_μB": {"Hf": -0.26, "Fe": 1.66, "B": -0.12}, "spin_polarisation_at_fermi_level_percent": -50, "with_spin_orbit": {"sizes_of_spin_moments_μB": {"Hf": 0.25, "Fe": 1.68}, "net_spin_moment_μB_per_formula_unit": 4.37}, "without_it_on_the_same_k_points": {"sizes_of_spin_moments_μB": {"Hf": 0.25, "Fe": 1.68}, "net_spin_moment_μB_per_formula_unit": 4.37}, "list_of_orders": [{"order": "spins opposed in none of the Fe–Fe pairs at 2.39 Å, all at 3.20 Å and none at 4.14 Å", "energy_meV_per_magnetic_atom": -6.7}, {"order": "parallel spins", "energy_meV_per_magnetic_atom": 0}, {"order": "spins opposed in 2/3 of the Fe–Fe pairs at 2.39 Å, all at 3.20 Å and 2/3 at 4.14 Å (0.7 to 2.0 μB on Fe)", "energy_meV_per_magnetic_atom": 112}, {"order": "spins opposed in 2/3 of the Fe–Fe pairs at 2.39 Å, none at 3.20 Å and 2/3 at 4.14 Å", "energy_meV_per_magnetic_atom": 115}]}, "ground_state": {"method": "r²SCAN", "program": "dft", "energy_above_hull_meV_per_atom": 218}, "notes_on_the_results": {"notes": ["By their coarse meshes of k-points, the list's energies can be several meV off.", "The polarisation is averaged over about 0.1 eV, and is negative since it favours the minority spin.", "The magnetic order is undecided, since the lowest states are too close to rank with confidence. One of them has opposed spins and no net moment, and the values are for another. The opposed moments on Hf are too small to count in the order's name, and over 0.5 μB they would make it ferrimagnetic.", "This is the lowest state found from 20 collinear starts. The list's distances and energies, per Fe, are from rougher runs with fewer k-points, on one structure close to the final one. With the two compared states relaxed and with the full k-points, the best other state lies 0.6 meV per Fe higher. The list leaves out further states, from +150 up."]}}